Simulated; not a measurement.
{"material": "amorphous Si₀.₆Ca₀.₄O₁.₆ on Si₃Ge", "family": "amorphous insulators on silicon, germanium and other cubic channels", "design": {"channel": "Si3Ge", "host": "Si", "guest": "Ca", "share": 0.4, "nitrogen": 0}, "what": "one cell of amorphous Si₀.₆Ca₀.₄O₁.₆", "formula": "Ca18O72Si27", "method": "Quenched from the melt with the learned potential PET-MAD, which also gave the vibrations, and relaxed with its cell in r²SCAN (our DFT code). The gap with vibrations is from one snapshot, so its difference from the gap at rest is noisy. A gap is at Γ. It passes over one filled level for every 20 anions, and up to as many empty ones that are spread over fewer than ten atoms. The optical permittivity is from r²SCAN in VASP.", "check_against_measurements": {"summary": "This method failed its check, against internal photoemission from one group on 12 channels and photoemission from seven groups on silicon. Between channels, a change in the insulator's conduction edge over the channel's valence edge was 0.68 eV off (root mean square), where 0.5 was allowed and predicting no change gives 0.70. A change of insulator was 0.69 eV off for electrons, against 0.64, and 0.87 for holes, against 0.92. Without silica, both were about twice as far off as predicting no change. Against internal photoemission, the conduction edges of insulators other than silica lay 0.5 eV too low on silicon, on average, and 0.5 eV too high on germanium. Barriers for holes were 0.7 eV too high on average, and Al₂O₃'s and HfO₂'s on silicon 0.9 to 2.3 eV too high. Nine of the alloy channels weren't compared, SiGe among them. The channel's gap, which the barrier for electrons subtracts, is unchecked, as are the density, the permittivity and the bonds.", "properties": {}}, "caveats": ["By our own rule, a cell is partly crystallised if its cations' strongest Bragg peak is over half a perfect crystal's. Glassy ones have 0.15 to 0.4 of it, and some lie between.", "The hybrid's gaps of these glasses can miss those of real films by about 2 eV either way. Silica's is 9.9 eV against a measured 8.9 (Afanas'ev and Stesmans, 2000)."], "quench_ps": 14.1, "partly_crystallised": false, "density_g_cm3": 2.608, "optical_permittivity_zz": 2.49, "gap_ev": {"r2scan": 4.549, "hse06": 5.634, "dielectric_dependent_pbe0": 7.865, "dielectric_dependent_pbe0_with_vibrations": 7.789}, "cations": {"Ca": {"anions_around": 5.778, "median_bond_angstrom": 2.387}, "Si": {"anions_around": 4.0, "median_bond_angstrom": 1.627}}, "largest_force_left_ev_angstrom": 0.035, "structure_from_learned_potential": {"lattice_angstrom": [[11.931, 0.0, 0.0], [0.0, 11.931, 0.0], [0.0, 0.0, 11.931]], "sites_fractional": [["O", 0.1586, 0.1261, 0.821], ["Ca", 0.923, 0.9694, 0.0924], ["O", 0.316, 0.0575, 0.5783], ["O", 0.7766, 0.4716, 0.1033], ["Ca", 0.0127, 0.8619, 0.7521], ["O", 0.8588, 0.3329, 0.9288], ["Ca", 0.0733, 0.3451, 0.1368], ["O", 0.9929, 0.2643, 0.7606], ["O", 0.8017, 0.6111, 0.5433], ["Ca", 0.6381, 0.0643, 0.0219], ["O", 0.382, 0.5849, 0.3609], ["O", 0.1544, 0.0513, 0.4164], ["O", 0.3456, 0.9228, 0.1868], ["O", 0.6887, 0.0286, 0.3828], ["O", 0.2414, 0.0444, 0.0146], ["O", 0.2468, 0.3905, 0.754], ["O", 0.967, 0.0446, 0.7243], ["O", 0.4499, 0.3137, 0.749], ["Si", 0.5166, 0.973, 0.8189], ["Si", 0.8656, 0.3116, 0.7822], ["O", 0.1664, 0.4734, 0.0176], ["O", 0.4624, 0.0922, 0.8587], ["O", 0.7366, 0.9935, 0.1608], ["O", 0.3019, 0.7184, 0.925], ["O", 0.5133, 0.6491, 0.9237], ["Ca", 0.5788, 0.3871, 0.0981], ["Si", 0.8265, 0.215, 0.0203], ["O", 0.0536, 0.5079, 0.7998], ["Ca", 0.8067, 0.4071, 0.4838], ["Ca", 0.351, 0.2362, 0.8951], ["O", 0.7644, 0.8257, 0.3038], ["Si", 0.285, 0.6638, 0.415], ["O", 0.0008, 0.4433, 0.4373], ["Ca", 0.884, 0.2075, 0.2959], ["Si", 0.7884, 0.4557, 0.9708], ["O", 0.4108, 0.7225, 0.7363], ["O", 0.1841, 0.8391, 0.0617], ["Si", 0.8942, 0.6915, 0.5992], ["O", 0.49, 0.8631, 0.3589], ["Si", 0.0709, 0.5412, 0.4916], ["O", 0.3456, 0.3174, 0.5551], ["O", 0.2881, 0.1439, 0.2548], ["O", 0.8997, 0.6651, 0.7372], ["Si", 0.1542, 0.0202, 0.9091], ["O", 0.6139, 0.7185, 0.513], ["Si", 0.1917, 0.7941, 0.9307], ["O", 0.8972, 0.0057, 0.3071], ["Si", 0.1864, 0.0488, 0.5511], ["O", 0.3289, 0.5332, 0.1475], ["Si", 0.162, 0.108, 0.291], ["Si", 0.3445, 0.6317, 0.6624], ["O", 0.8179, 0.3916, 0.2983], ["O", 0.3214, 0.6967, 0.5446], ["O", 0.8948, 0.8249, 0.5955], ["O", 0.9782, 0.5006, 0.1758], ["Si", 0.2318, 0.9529, 0.1204], ["Si", 0.4227, 0.5859, 0.2268], ["O", 0.1702, 0.5942, 0.4146], ["O", 0.9701, 0.7502, 0.3532], ["O", 0.8085, 0.6187, 0.2641], ["O", 0.1393, 0.4673, 0.5907], ["O", 0.7665, 0.2408, 0.7383], ["Si", 0.7675, 0.9658, 0.2883], ["Si", 0.43, 0.7373, 0.8782], ["O", 0.5742, 0.2147, 0.4669], ["O", 0.8628, 0.4406, 0.7337], ["O", 0.6363, 0.5707, 0.6883], ["Si", 0.9239, 0.5463, 0.795], ["O", 0.4926, 0.9543, 0.6854], ["O", 0.0335, 0.9812, 0.9428], ["Ca", 0.5893, 0.9007, 0.5176], ["Si", 0.3384, 0.2715, 0.2312], ["Ca", 0.9961, 0.9011, 0.446], ["O", 0.9166, 0.7739, 0.1356], ["O", 0.633, 0.5022, 0.4692], ["O", 0.1333, 0.0045, 0.2027], ["O", 0.6675, 0.4394, 0.926], ["O", 0.2675, 0.314, 0.1166], ["O", 0.0775, 0.7366, 0.8968], ["Ca", 0.1729, 0.3153, 0.4622], ["Si", 0.8757, 0.7437, 0.2608], ["Ca", 0.5361, 0.4968, 0.8195], ["Si", 0.8513, 0.4934, 0.2192], ["O", 0.7989, 0.2118, 0.4627], ["O", 0.9293, 0.2202, 0.1072], ["O", 0.8791, 0.5499, 0.9249], ["Si", 0.2916, 0.4412, 0.0529], ["O", 0.7038, 0.2411, 0.0687], ["O", 0.4026, 0.51, 0.6521], ["O", 0.3955, 0.409, 0.9723], ["O", 0.3024, 0.3492, 0.3342], ["O", 0.0161, 0.6429, 0.5608], ["O", 0.2253, 0.6131, 0.7246], ["O", 0.0815, 0.2157, 0.2947], ["Ca", 0.3189, 0.8897, 0.67], ["Ca", 0.4914, 0.3767, 0.4025], ["Ca", 0.4817, 0.1533, 0.6282], ["Si", 0.1616, 0.4929, 0.7229], ["O", 0.6455, 0.9705, 0.8562], ["O", 0.1175, 0.1596, 0.6049], ["O", 0.2086, 0.9063, 0.8438], ["O", 0.2808, 0.7794, 0.3437], ["O", 0.4497, 0.8717, 0.8866], ["O", 0.6695, 0.0654, 0.5917], ["O", 0.1369, 0.9306, 0.5968], ["Ca", 0.6257, 0.6767, 0.3294], ["Ca", 0.7762, 0.0586, 0.7542], ["O", 0.4409, 0.7201, 0.2021], ["O", 0.8221, 0.1014, 0.9498], ["Ca", 0.0331, 0.6311, 0.053], ["Si", 0.3937, 0.8284, 0.2758], ["Si", 0.3613, 0.3772, 0.6719], ["Si", 0.6865, 0.1384, 0.4777], ["Si", 0.6584, 0.6004, 0.5626], ["Si", 0.0523, 0.1461, 0.7276], ["O", 0.4695, 0.2775, 0.2087], ["O", 0.5404, 0.5238, 0.2296]]}, "structure_after_r2scan": {"lattice_angstrom": [[12.067, 0.118, 0.155], [0.118, 11.657, 0.008], [0.155, 0.008, 11.914]], "sites_fractional": [["O", 0.1636, 0.1263, 0.8146], ["Ca", 0.9293, 0.9692, 0.0922], ["O", 0.3172, 0.046, 0.5564], ["O", 0.7697, 0.4682, 0.1055], ["Ca", 0.017, 0.8619, 0.7546], ["O", 0.8604, 0.3299, 0.9283], ["Ca", 0.0735, 0.3342, 0.1244], ["O", 0.0001, 0.2706, 0.7586], ["O", 0.7964, 0.6216, 0.5504], ["Ca", 0.6444, 0.0561, 0.0163], ["O", 0.3782, 0.5874, 0.3599], ["O", 0.1448, 0.0428, 0.4128], ["O", 0.3476, 0.9298, 0.1825], ["O", 0.6889, 0.0329, 0.3791], ["O", 0.2441, 0.0502, 0.0089], ["O", 0.2357, 0.3933, 0.7572], ["O", 0.9727, 0.0473, 0.7231], ["O", 0.4351, 0.2976, 0.7511], ["Si", 0.5208, 0.9715, 0.8299], ["Si", 0.871, 0.3128, 0.7809], ["O", 0.1704, 0.4721, 0.0164], ["O", 0.4822, 0.0845, 0.9034], ["O", 0.7443, 0.9914, 0.1586], ["O", 0.3064, 0.7093, 0.9257], ["O", 0.5141, 0.6329, 0.9213], ["Ca", 0.5777, 0.3811, 0.0956], ["Si", 0.8286, 0.2072, 0.0164], ["O", 0.0484, 0.5214, 0.8036], ["Ca", 0.8097, 0.411, 0.4838], ["Ca", 0.3589, 0.2221, 0.9147], ["O", 0.7634, 0.8231, 0.3065], ["Si", 0.2861, 0.6727, 0.4188], ["O", 0.9985, 0.4593, 0.4391], ["Ca", 0.8852, 0.2031, 0.2944], ["Si", 0.7852, 0.4534, 0.9725], ["O", 0.4145, 0.7188, 0.7369], ["O", 0.1918, 0.8396, 0.0608], ["Si", 0.8837, 0.7043, 0.6072], ["O", 0.4952, 0.8683, 0.3489], ["Si", 0.0658, 0.5571, 0.496], ["O", 0.3345, 0.3105, 0.5595], ["O", 0.287, 0.1443, 0.2658], ["O", 0.8887, 0.6768, 0.7454], ["Si", 0.1591, 0.0208, 0.9052], ["O", 0.6055, 0.7239, 0.5153], ["Si", 0.1982, 0.79, 0.931], ["O", 0.8977, 0.0009, 0.307], ["Si", 0.1869, 0.0417, 0.5436], ["O", 0.3279, 0.5344, 0.1472], ["Si", 0.1601, 0.1084, 0.2916], ["Si", 0.3461, 0.6298, 0.6644], ["O", 0.8195, 0.386, 0.2994], ["O", 0.3283, 0.6989, 0.5466], ["O", 0.8828, 0.8409, 0.6025], ["O", 0.973, 0.4897, 0.1654], ["Si", 0.2359, 0.9567, 0.1157], ["Si", 0.4199, 0.5865, 0.225], ["O", 0.1681, 0.6123, 0.4231], ["O", 0.9639, 0.7434, 0.3616], ["O", 0.8085, 0.6148, 0.2649], ["O", 0.1321, 0.4772, 0.5931], ["O", 0.7773, 0.2409, 0.7331], ["Si", 0.7694, 0.9648, 0.2868], ["Si", 0.4344, 0.7278, 0.879], ["O", 0.5758, 0.2236, 0.4615], ["O", 0.8641, 0.4461, 0.7355], ["O", 0.6278, 0.5588, 0.6817], ["Si", 0.9179, 0.5538, 0.7991], ["O", 0.479, 0.9743, 0.7005], ["O", 0.0403, 0.9828, 0.9416], ["Ca", 0.583, 0.9078, 0.5113], ["Si", 0.3389, 0.2718, 0.2353], ["Ca", 0.9925, 0.9003, 0.4495], ["O", 0.923, 0.7711, 0.1419], ["O", 0.6388, 0.5106, 0.459], ["O", 0.1352, 0.0095, 0.1969], ["O", 0.6684, 0.4354, 0.9252], ["O", 0.2694, 0.3111, 0.1199], ["O", 0.0833, 0.7376, 0.9], ["Ca", 0.1708, 0.3239, 0.4609], ["Si", 0.876, 0.7396, 0.2657], ["Ca", 0.5354, 0.478, 0.816], ["Si", 0.8488, 0.4874, 0.2159], ["O", 0.7995, 0.2117, 0.4641], ["O", 0.9301, 0.2059, 0.1021], ["O", 0.8719, 0.5529, 0.9293], ["Si", 0.2936, 0.4399, 0.0535], ["O", 0.7079, 0.2364, 0.0686], ["O", 0.3984, 0.5018, 0.6558], ["O", 0.3985, 0.4037, 0.9737], ["O", 0.3052, 0.3561, 0.3364], ["O", 0.0088, 0.6584, 0.5709], ["O", 0.2242, 0.6205, 0.7241], ["O", 0.0799, 0.2197, 0.294], ["Ca", 0.3216, 0.8882, 0.6694], ["Ca", 0.4949, 0.3845, 0.3935], ["Ca", 0.4686, 0.1551, 0.6097], ["Si", 0.1558, 0.5016, 0.7247], ["O", 0.652, 0.9592, 0.8444], ["O", 0.1232, 0.1588, 0.5999], ["O", 0.2175, 0.9038, 0.8434], ["O", 0.286, 0.7919, 0.3485], ["O", 0.4578, 0.8627, 0.8927], ["O", 0.6616, 0.068, 0.588], ["O", 0.1394, 0.9247, 0.5983], ["Ca", 0.6233, 0.6763, 0.3285], ["Ca", 0.7785, 0.0525, 0.7409], ["O", 0.4384, 0.7223, 0.1981], ["O", 0.8239, 0.0942, 0.9418], ["Ca", 0.0339, 0.6271, 0.0507], ["Si", 0.3961, 0.8354, 0.2726], ["Si", 0.349, 0.3695, 0.6774], ["Si", 0.6857, 0.1431, 0.4753], ["Si", 0.6549, 0.6034, 0.5608], ["Si", 0.0582, 0.148, 0.7242], ["O", 0.4685, 0.2731, 0.2087], ["O", 0.5364, 0.5201, 0.2298]]}, "run_times": ["r²SCAN and HSE06 on the channel's crystal in our DFT code (8 atoms): 120 s on 16 vCPUs (Intel Xeon).", "melt, quench and vibrations of the glass with PET-MAD, 6 runs (117 atoms): 1,856 to 2,880 s each on 4 vCPUs (AMD EPYC).", "r²SCAN relaxation of the glass in our DFT code, 6 runs (117 atoms): 149 to 402 s each on 16 vCPUs (AMD EPYC).", "levels of the glass in our DFT code, once with HSE06 and twice with dielectric-dependent PBE0, 6 runs (117 atoms): 276 to 575 s each on 16 vCPUs (AMD EPYC).", "melt and quench of the insulator on the channel with PET-MAD, 10 runs (234 atoms): 1,043 to 1,129 s each on 16 vCPUs (AMD EPYC).", "r²SCAN relaxation of the stack in our DFT code, 10 runs (234 atoms): 159 to 394 s each on 16 vCPUs (AMD EPYC, Intel Xeon)."]}